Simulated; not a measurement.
{"formula": "La13Zn2", "space_group": "P-1", "property": "Bader charges", "method": {"name": "r²SCAN, with Bader's analysis of the density", "program": "our DFT code", "known_error": "In our tests on over 100 crystals, our DFT code's and VASP's mean charges of an element differed by 0.01 e in the median, and by about 0.3 e at most, in perchlorates, where our DFT code's match a calculation with all the electrons."}, "notes": ["Sites are numbered by element in the order of the structure's list, and are given only where an element's atoms differ by 0.05 e or more.", "A Bader charge is not an oxidation state: in a salt it's usually smaller, and in an alloy it also counts how the atoms share the space.", "Our own script averages the atoms' charges, and gives any maximum of the density on a bond between two like atoms of a non-metal or metalloid to those atoms.", "Electrons between the atoms, as in an electride, count as an atom's unless the density has a maximum there."], "caution": "The crystal's structure or ground state is in some doubt; see the notes after the results.", "structure": {"cell": {"a": 6.684, "b": 8.783, "c": 9.796, "alpha": 68.96, "beta": 77.51, "gamma": 81.58}, "sites": [["La", "1a", 0, 0, 0], ["La", "2i", 0.049, 0.4273, 0.6953], ["La", "2i", 0.208, 0.172, 0.2413], ["La", "2i", 0.2499, 0.5961, 0.9469], ["La", "2i", 0.2707, 0.9829, 0.6432], ["La", "2i", 0.4724, 0.3611, 0.4221], ["La", "2i", 0.4695, 0.7876, 0.161], ["Zn", "2i", 0.1184, 0.7905, 0.451]], "relaxed_in": "r²SCAN", "starting_structure": "a calculated one from the Alexandria database"}, "values": {"mean_charges_e": {"La": 0.22, "Zn": -1.45}, "charges_of_unlike_sites_e": {"La1": 0.1, "La2": 0.39, "La3": 0.48, "La4": -0.09, "La5": 0.24, "La6": 0.08, "La7": 0.31}, "mean_basin_volumes_Å3": {"La": 35.4, "Zn": 31.2}}, "ground_state": {"method": "r²SCAN", "program": "our DFT code", "energy_above_hull_meV_per_atom": 19, "magnetic_order": "antiferromagnetic"}, "notes_on_the_results": {"notes": ["The remaining notes are on the crystal's structure and ground state.", "Only some starts reach its moments, and DFT often gives such a metal moments that the real one lacks, so this one's may not be real."]}, "run_times": {"this_property": ["Our DFT code, r²SCAN single point with Bader charges, with its SCF unconverged (15 atoms, 180 k-points, spin-polarised): 31 min on 16 vCPUs (AMD EPYC).", "Our DFT code, r²SCAN single point with Bader charges (15 atoms, 180 k-points, spin-polarised): 13 min on 32 vCPUs (AMD EPYC).", "Together these used 15 vCPU-hours."]}}